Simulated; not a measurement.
{"formula": "BaMg4Ag2", "space_group": "P4_2/mnm", "property": "optical response and colour of a metal", "method": {"name": "r²SCAN", "program": "dft", "known_error": "In our tests on 21 metals, its reflectance near 633 nm missed the measured one by 4 percentage points in the median, but by 19 to 28 in copper, TiN and AuAl₂, and in an earlier test by 38 in VN."}, "notes": ["The spectrum is that of independent particles, without local fields or spin–orbit coupling. The free electrons' damping isn't calculated, but taken as 0.1 eV. The transitions between bands are smeared by 0.1 eV, and their lifetimes, which would smooth peaks and dips, are left out.", "A reflectance is a flat surface's at normal incidence, and the colour is that of its mirror reflection in daylight. They and ε are means over polarisations. The film is free-standing and has that mean ε, and the sunlight is AM1.5G. The sphere is far smaller than the wavelength, and a value for a range is a mean over photon energy. The dip is the lowest clear local minimum from 390 to 750 nm, and its place is only rough.", "r²SCAN puts the filled d bands of Ag too high, so any transitions from them begin too low, in a true metal by some tenths of an eV.", "The lowest plasmon is taken as the first energy at which ε₁ rises through zero with an ε₂ under 2, or under 5 if that zero is sharp. The strongest peak of energy loss can lie far higher. Over 8 eV ε₁ often grazes zero, so the plasmon can be many eV wide, and another zero could have counted. Its energy hasn't been tested against measurement."], "values": {"unscreened_plasma_energy_of_free_electrons_eV": 4.48, "least_unscreened_plasma_energy_over_polarisations_eV": 4.15, "polarisation_of_plasmon_and_onset": "along c", "lowest_plasmon_eV": 9.04, "interband_onset_eV": null, "reflectance_percent": {"450 nm": 73, "550 nm": 73, "633 nm": 69, "650 nm": 69}, "permittivity_at_633_nm": {"ε1": -13, "ε2": 19}, "dip_in_reflectance": {"wavelength_nm": 640, "reflectance_percent": 69}, "interband_ε2": {"0.5 eV": 67, "0.75 eV": 51, "1 eV": 42, "1.25 eV": 29, "1.5 eV": 23, "2 eV": 18, "3 eV": 5.5, "5 eV": 2.0}, "plasmonic_quality_−ε1/ε2_at_633_nm": 0.68, "colour_CIELAB": {"L*": 88, "a*": -3, "b*": -1, "C*": 3}, "sunlight_absorbed_by_an_opaque_piece_percent": 27, "daylight_through_a_10_nm_film_percent": 24, "width_of_hyperbolic_range_eV": 0.0, "absorption_of_a_small_sphere_in_water_um2_per_um3": {"400 to 700 nm": 18, "700 to 1350 nm": 4.2}, "mean_interband_ε2_from_800_to_2500_nm": 41}, "structure": {"cell": {"a": 8.608, "c": 4.705}, "sites": [["Ba", "2a", 0, 0, 0], ["Mg", "8i", 0.156, 0.5884, 0], ["Ag", "4f", 0.2759, 0.2759, 0]], "relaxed_in": "r²SCAN", "starting_structure": "a calculated one from the Alexandria database"}, "ground_state": {"method": "r²SCAN", "program": "dft", "energy_above_hull_meV_per_atom": 0, "magnetic_order": "none"}, "notes_on_the_results": {"notes": ["The free electrons' plasma energy is 4.48 eV (4.2 across c and 5.1 along c). The plasmon is given for light polarised along c, where the crystal conducts best. With the transitions between bands, the lowest plasmon lies at 9.04 eV, where that polarisation's ε₁ rises through zero and ε₂, with the free electrons' part, is 0.71.", "Up to 8 eV, the mean ε₂ of the transitions between bands has a local peak of 2.7 at 5.3 eV. For light polarised along c, the ε₂ of the transitions between bands is already over 1 at 0.3 eV, the lowest energy that is looked at, so no onset is given. A clear window, in which it stays under 1 just above the plasmon, is looked for only where the plasmon lies under 5 eV.", "At 633 nm, depending on the polarisation, it reflects 67% across c and 73% along c, a contrast of 6 points.", "Between 0.5 and 5 eV, a small sphere of it in water absorbs with its most prominent peak at 4.36 eV, where its cross-section for each volume is 195 μm² per μm³ and ε is −3.0 + 2.2i for the polarisation that absorbs most. The sphere's plasmon needs ε₁ near −3.5 and a small ε₂."]}, "run_times": {"this_property": ["r²SCAN single point with independent-particle optics (14 atoms, 225 k-points, 197 bands, k·p interpolation between the k-points): 2.9 min on 4 vCPUs (AMD EPYC)."]}}